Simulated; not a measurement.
{"material": "Fd-3m LuIr₂(110) on Im-3m V(110)", "family": "joints between two conductors", "design": {"substrate": "V", "film": "LuIr2", "fit": 1}, "method": "One abrupt interface between two stoichiometric slabs in vacuum, at 0 K, with the film strained to the substrate. Indices are on the axes of each space group's standard setting. Each crystal was relaxed beforehand in r²SCAN+rVV10 in VASP. The learned potential PET-MAD ranked its faces and endings, and with D3 chose the arrangement, and but for magnetic metals and some other magnets set the film's thinning and inner displacements and each slab's far face, which DFT holds as they are. r²SCAN+rVV10 in our DFT code (PAW, 480 eV, dipole correction) relaxed up to 6 Å on each side of the interface, and the same atoms of each slab alone, for up to three pairs of endings. The values are those of the pair with the highest work of separation less the cost of its two cuts, which is the potential's less what the bare slabs gain in DFT.", "check_against_measurements": {"summary": "The works were compared with published values for 30 pairs. The 6 pairs of solid elements, whose values rest on estimated surface energies, were 0.27 J/m² off (root mean square), but the 24 of a metal on a carbide, nitride or boride, mostly measured as liquid drops and then raised by 28% (the median by which the solid metals' calculated surface energies exceed their liquids' measured surface tensions), were 1.3 J/m² too high on average, and their differences hardly beat predicting none (1.15 against 1.26 J/m²). The work functions of 41 faces, nearly all of elements, were 0.31 eV off, and 0.11 eV too low on average. Works between other compounds, and the distance, are unchecked. About a fifth of the library was added after this comparison: most of its magnets, ordered alloys and semimetals, every crystal of over 24 atoms, and those with Pr, Nd or a noble gas.", "properties": {"work of separation": {"bar": "missed, with an error in a change of 1.18 J/m², against a bar of 0.45 and 1.44 for predicting no change", "least_change_taken_as_resolved": "1.45 J/m²"}, "contact potential": {"bar": "missed, with an error in a change of 0.41 eV, against a bar of 0.30 and 0.82 for predicting no change", "least_change_taken_as_resolved": "0.45 eV"}}}, "known_limit": "Where our DFT code holds a lanthanide's 4f shell in the core, it uses pslibrary's PAW files with an added f projector. That projector was set by agreement with VASP, so a repeat in VASP isn't wholly independent.", "warnings": ["V is taken to have no magnetic order, and so has no spin here, whether or not r²SCAN would give it a moment.", "The 4f electrons of Lu are held in the core, as for a trivalent atom, by pslibrary's PAW files with an added f projector that was set by agreement with VASP.", "Nothing tests how far the two crystals would react in time, or whether this interface could be grown. Other faces, endings or oxygen contents can give very different values."], "substrate": {"formula": "V", "space_group": "Im-3m", "lattice_lengths_A": [2.979, 2.979, 2.979], "face": "(110)", "cells_in_the_ending": 1, "outer_planes_before_relaxing": "V, V at 2.1 Å", "bare_work_function_eV": 4.98}, "film": {"formula": "LuIr2", "space_group": "Fd-3m", "lattice_lengths_A": [7.431, 7.431, 7.431], "face": "(110)", "cells_in_the_ending": 1, "outer_planes_before_relaxing": "Ir₂, Lu₂Ir₂ at 1.3 Å, Ir₂ at 2.6 Å", "on_the_relaxed_bare_face": "each element's outermost atom lies at a depth of 0.0 Å for Ir and 1.0 Å for Lu", "note": "The lattice lengths are the unstrained crystal's, and the bare levels the strained film's.", "bare_work_function_eV": 4.81}, "fit": "1 cell of LuIr₂(110) on 6 of V(110), with [1-10] along [1-1-1], in 37.6 Å² and 66 atoms; the film is strained by −1.8% and −1.8% in the plane and +1.8% along its normal", "values": {"work_of_separation_J_per_m2": 5.41, "shortest_distance_across_A": 2.33, "contact_potential_eV": -0.17}, "standard_errors": {}, "definitions": {"work_of_separation_J_per_m2": "The energy to part the interface into two relaxed slabs, with the film still strained.", "shortest_distance_across_A": "The shortest distance between an atom of the substrate and one of the film.", "contact_potential_eV": "The film's work function less the substrate's, on the bare faces that join."}, "search": ["the learned potential PET-MAD, with D3's dispersion, relaxed 30 placings of 3 pairs of endings, and has a work of separation of 6.13 J/m² for this one", "LuIr₂ ends, before relaxing and in one cell of its face, in Ir₂, Lu₂Ir₂ at 1.3 Å, Ir₂ at 2.6 Å"], "other_endings": ["in the same DFT with LuIr₂ ending in Ir, Lu₂Ir₂ at 1.3 Å, Ir₂ at 2.6 Å (the cut goes through a plane of Ir₂, and leaves it partly filled, with Ir), which ranks 0.49 J/m² behind: contact potential −0.58 eV and work of separation 4.82 J/m², with a bare work function of 4.40 eV for LuIr₂ and Ir–V nearest across (its joined cell's furthest atom, of Ir, moved 0.56 Å)", "in the same DFT with LuIr₂ ending in Lu₂Ir₂, Ir₂ at 1.3 Å, Lu₂Ir₂ at 2.6 Å, which ranks 1.17 J/m² behind: contact potential −1.00 eV and work of separation 4.23 J/m², with a bare work function of 3.98 eV for LuIr₂ and Ir–V nearest across (its joined cell's furthest atom, of V, moved 0.30 Å)"], "bonding": "shortest distance across 2.33 Å (Ir–V, the film's atom first); contacts within 1.17 times their covalent radii and 0.7 Å of both atoms' shortest: Ir–V 37.2 per nm² at 2.33–2.96 Å, Lu–V 5.3 per nm² at 3.30–3.31 Å", "structure": {"cell_A": [[-5.16, 0.0, 0.0], [0.0, -7.297, 0.0], [0.0, 0.0, 38.4]], "symbols": "V V V V V V V V V V V V V V V V V V V V V V V V V V V V V V V V V V V V Lu Lu Ir Ir Ir Ir Lu Lu Ir Ir Ir Ir Lu Lu Ir Ir Ir Ir Lu Lu Ir Ir Ir Ir Lu Lu Ir Ir Ir Ir", "substrate_atoms": 36, "positions_from_the_learned_potential_A": [[-2.58, -3.66, 7.32], [-3.44, -4.87, 9.28], [-2.58, -3.65, 11.42], [-3.43, -4.87, 13.5], [-2.58, -3.64, 15.61], [-3.39, -4.77, 17.82], [-3.44, -1.23, 7.32], [-4.3, -2.44, 9.28], [-3.44, -1.22, 11.42], [-4.3, -2.43, 13.5], [-3.45, -1.2, 15.59], [-4.35, -2.49, 17.55], [-5.16, -3.66, 7.32], [-0.86, -4.87, 9.28], [-0.0, -3.65, 11.42], [-0.85, -4.87, 13.5], [-5.16, -3.65, 15.57], [-0.8, -4.8, 17.55], [-0.86, -1.23, 7.32], [-1.72, -2.44, 9.28], [-0.86, -1.22, 11.42], [-1.73, -2.43, 13.5], [-0.88, -1.22, 15.63], [-1.76, -2.51, 17.83], [-1.72, -6.09, 7.32], [-2.58, -0.01, 9.28], [-1.72, -6.08, 11.42], [-2.58, -7.3, 13.51], [-1.71, -6.09, 15.59], [-2.58, -7.29, 17.65], [-4.3, -6.09, 7.32], [-5.16, -0.01, 9.28], [-4.3, -6.08, 11.42], [-5.16, -7.29, 13.51], [-4.28, -6.07, 15.63], [-5.16, -7.29, 17.74], [-3.88, -6.24, 31.05], [-1.3, -1.03, 31.05], [-2.59, -3.63, 31.08], [-0.01, -3.64, 31.08], [-1.3, -5.49, 29.96], [-3.88, -1.77, 29.96], [-1.3, -2.73, 28.49], [-3.88, -4.54, 28.49], [-0.01, -7.28, 28.54], [-2.59, -7.29, 28.54], [-3.88, -1.8, 27.24], [-1.3, -5.46, 27.24], [-3.88, -6.36, 25.9], [-1.3, -0.91, 25.9], [-2.59, -3.63, 25.9], [-0.01, -3.63, 25.9], [-1.31, -5.52, 24.59], [-3.87, -1.75, 24.59], [-1.31, -2.73, 23.32], [-3.88, -4.54, 23.33], [-0.01, -7.28, 23.18], [-2.59, -7.28, 23.11], [-3.87, -2.04, 21.94], [-1.31, -5.22, 21.94], [-4.0, -6.17, 20.7], [-1.18, -1.1, 20.71], [-2.59, -3.63, 20.24], [-0.01, -3.63, 19.73], [-1.5, -5.97, 19.44], [-3.69, -1.29, 19.44]], "relaxed_positions_A": [[-2.58, -3.66, 7.32], [-3.44, -4.87, 9.28], [-2.58, -3.65, 11.42], [-3.42, -4.87, 13.5], [-2.58, -3.65, 15.59], [-3.39, -4.78, 17.75], [-3.44, -1.23, 7.32], [-4.3, -2.44, 9.28], [-3.44, -1.22, 11.42], [-4.3, -2.43, 13.49], [-3.44, -1.2, 15.57], [-4.35, -2.5, 17.55], [-5.16, -3.66, 7.32], [-0.86, -4.87, 9.28], [-0.0, -3.65, 11.42], [-0.85, -4.87, 13.49], [-5.16, -3.65, 15.53], [-0.8, -4.8, 17.55], [-0.86, -1.23, 7.32], [-1.72, -2.44, 9.28], [-0.86, -1.22, 11.42], [-1.73, -2.43, 13.5], [-0.87, -1.22, 15.59], [-1.77, -2.51, 17.75], [-1.72, -6.09, 7.32], [-2.58, -0.01, 9.28], [-1.72, -6.08, 11.42], [-2.58, -7.3, 13.5], [-1.71, -6.1, 15.57], [-2.58, -7.29, 17.65], [-4.3, -6.09, 7.32], [-5.16, -0.01, 9.28], [-4.3, -6.08, 11.42], [-5.16, -7.3, 13.48], [-4.29, -6.08, 15.59], [-5.17, -7.29, 17.69], [-3.88, -6.23, 31.07], [-1.31, -1.03, 31.07], [-2.59, -3.63, 31.11], [-0.01, -3.63, 31.11], [-1.31, -5.49, 29.99], [-3.89, -1.77, 29.99], [-1.31, -2.73, 28.51], [-3.89, -4.53, 28.51], [-0.01, -7.27, 28.56], [-2.59, -7.28, 28.56], [-3.89, -1.8, 27.26], [-1.31, -5.46, 27.26], [-3.89, -6.36, 25.92], [-1.31, -0.9, 25.92], [-2.6, -3.63, 25.92], [-0.02, -3.63, 25.93], [-1.32, -5.54, 24.63], [-3.87, -1.71, 24.63], [-1.31, -2.73, 23.35], [-3.89, -4.53, 23.35], [-0.02, -7.28, 23.2], [-2.6, -7.28, 23.09], [-3.9, -2.04, 21.97], [-1.29, -5.22, 21.97], [-3.99, -6.16, 20.69], [-1.21, -1.1, 20.69], [-2.6, -3.63, 20.29], [-0.02, -3.63, 19.8], [-1.51, -5.94, 19.45], [-3.69, -1.31, 19.45]], "largest_force_eV_per_A": 0.073}, "run_times": ["structure search with the learned potential PET-MAD and D3 (66 atoms): 152 s on 16 vCPUs (AMD EPYC).", "r²SCAN+rVV10 relaxation of a slab in our DFT code, 6 runs (30 to 66 atoms): 100 to 758 s each on 16 vCPUs (AMD EPYC).", "r²SCAN+rVV10 single point of a slab in our DFT code, 6 runs (30 to 66 atoms): 82 to 795 s each on 16 vCPUs (AMD EPYC, Intel Xeon).", "r²SCAN+rVV10 relaxation of a slab in our DFT code (36 atoms): 66 s on 16 vCPUs (AMD EPYC).", "r²SCAN+rVV10 single point of a slab in our DFT code (36 atoms): 59 s on 16 vCPUs (AMD EPYC)."]}